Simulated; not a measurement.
{"formula": "NaAgCl3", "space_group": "R-3c", "property": "relaxed structure and formation energy", "method": {"name": "r²SCAN", "program": "dft", "known_error": "On oxides and halides in our tests, it missed measured formation enthalpies by 0.07 eV per atom and volumes by 1% on average. Its competing phases and elements may have used any of our builds. Put on one zero, their energies agreed within 0.13 meV per atom in nine of ten, but about one magnetic run in fifty ended in another state."}, "notes": ["A learned potential took the relaxation's first steps, and DFT finished it. No distortion of lower symmetry was looked for, except any that an order of spins or orbitals brings, so the crystal may be unstable against one.", "The hull is built from a list of measured and predicted phases of these elements, in the same method. Most of those were relaxed by a learned potential and then loosely by DFT, which in a few left the potential's cell as it was.", "In our tests the cohesive energies of 22 transition metals missed by 0.4 eV per atom on average, and a compound carries its elements' errors in proportion.", "The states at the Fermi level are averaged over about 0.1 eV.", "The formation energy is relative to bcc Na, fcc Ag and Cl₂ molecules."], "caution": "Some of these results are doubtful; see the notes after them.", "structure": {"cell": {"a": 6.92, "c": 17.111}, "sites": [["Na", "6a", 0, 0, 0.25], ["Ag", "6b", 0, 0, 0], ["Cl", "18e", 0.3998, 0, 0.25]], "relaxed_in": "r²SCAN", "before_relaxation": {"source": "a guess, made by putting other elements into another crystal's structure, and relaxing or resizing it with learned potentials", "space_group": "R-3c", "cell": {"a": 6.82, "c": 17.679}, "sites": [["Na", "6a", 0, 0, 0.25], ["Ag", "6b", 0, 0, 0], ["Cl", "18e", 0.4007, 0, 0.25]]}}, "values": {"formation_energy_eV_per_atom": -1.131, "energy_above_hull_meV_per_atom": 28, "cohesive_energy_eV_per_atom": 2.7, "band_gap_eV": 0.0, "states_at_fermi_level_per_eV_per_atom": 0.33, "unenhanced_sommerfeld_coefficient_mJ_per_K2_per_mol_of_atoms": 0.77, "density_g_per_cm3": 3.33, "volume_Å3_per_atom": 23.65, "magnetic_order": "none", "list_of_orders": [{"order": "parallel spins", "energy_meV_per_magnetic_atom": -2.3}, {"order": "no moments", "energy_meV_per_magnetic_atom": 0}], "dimensions_of_bonding": 3, "is_polar": false, "nearest_neighbours_Å": {"Ag–Cl": 2.55, "Na–Cl": 2.77}, "neighbours": {"Na": "9 Cl (3 at 2.77 and 6 at 3.55 Å) [3 more Cl at 4.15 Å]", "Ag": "6 Cl at 2.55 Å [AgCl₆ octahedron]", "Cl": "2 Ag at 2.55 Å and 3 Na (1 at 2.77 and 2 at 3.55 Å)"}, "lowest_mixture_of_other_formulas": [{"formula": "Ag3Cl5", "space_group": "C2/m", "share_of_atoms": 0.533, "formation_energy_eV_per_atom": -0.584, "structure_is_by_analogy": true}, {"formula": "NaCl", "space_group": "Fm-3m", "share_of_atoms": 0.4, "formation_energy_eV_per_atom": -2.098, "structure_is_from": "the Materials Project"}, {"formula": "Cl2", "space_group": "Cmce", "share_of_atoms": 0.067, "formation_energy_eV_per_atom": -0.108, "structure_is_from": "the Materials Project"}], "energy_above_that_mixture_meV_per_atom": 27}, "notes_on_the_results": {"notes": ["Through its 9 Cl, Na shares faces with 2 Ag, edges with 6 Na and 6 Ag, and corners with 6 Na. Through its 6 Cl, Ag shares faces with 2 Na, edges with 6 Na, and corners with 6 Ag (Ag–Cl–Ag 148°).", "The crystal lies 28 meV per atom above another structure of this formula, one built by analogy with a form of NaCuF₃, in space group P2_1/c. That structure has a formation energy of −1.159 eV per atom and 23.5 Å³ per atom, and is listed with 20 atoms in its primitive cell. On its own mesh of k-points, that structure's gap is 0.1 eV in r²SCAN (a full calculation may find another magnetic order, and a gap that differs by about 1 eV).", "The relaxed crystal is itself among the listed phases, one built by analogy with a form of KAgCl₃.", "This is the lowest state found from six collinear starts. The list's distances and energies, per Ag, are from rougher runs with fewer k-points, on the structure relaxed from parallel spins. With the two compared states relaxed and with the full k-points, the lowest of them loses its moments.", "By the formula's charges, there are holes on its Ag or its anions, which r²SCAN may spread too far. So the real crystal may have moments or a gap, as most other salts with such holes do in our calculations."]}, "run_times": {"relaxation_and_ground_state": ["The learned potential PET-MAD, first guess at the structure, which DFT may not use (10 atoms): 9 s on 4 vCPUs (AMD EPYC).", "r²SCAN single point, 11 runs: from 6 s (10 atoms, 108 k-points, light settings) to 47 s (10 atoms, 108 k-points, spin-polarised, light settings) on 4 vCPUs (Intel Xeon), summing to 4.3 min.", "r²SCAN single point, 6 runs (spin-polarised): from 9 s to 26 s (both of those: 20 atoms, 54 k-points, light settings) on 16 vCPUs, summing to 92 s.", "r²SCAN relaxation (10 atoms, 196 k-points, 4 steps): 7 s on 16 vCPUs (Intel Xeon).", "r²SCAN single point with band energies (10 atoms, 6×6×6 k-mesh, bands at 111 k-points): 11 s on 16 vCPUs (Intel Xeon).", "Together these used 47 vCPU-minutes."]}}